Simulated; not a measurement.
{"formula": "Cu(VO)2(PO4)2", "space_group": "P2_1/c", "property": "refractive index and optical absorption", "method": {"name": "r²SCAN+U by independent particles, moved to HSE06's gap, without excitons, local fields, phonons or spin–orbit coupling", "program": "dft", "known_error": "We have no test on magnets, and in our tests on 54 other crystals with direct gaps over 1.2 eV, it missed the refractive index measured below the gap by 3% on average."}, "notes": ["HSE06 can hold up moments and open a false gap in a compound that is really a metal, as many with one d electron or a mixed valence are.", "The onsets share the error of HSE06's gap. In our tests on 44 magnetic insulators of 3d metals, HSE06 missed the measured gap, mostly an edge of absorption, by 0.7 eV on average, and was usually too wide.", "The remaining notes are on the crystal's structure and ground state.", "r²SCAN+U can choose the wrong magnetic order, or give one to a crystal that really has none."], "caution": "Some of these results are doubtful; see the notes after them.", "values": {"refractive_index_at_long_wavelengths": 1.91, "electronic_permittivity": 3.64, "refractive_index_at_589_nm": 1.97, "refractive_index_at_589_nm_by_polarisation": {"at 18° from a": 1.86, "along b": 1.94, "at 20° from c": 2.09}, "birefringence_at_long_wavelengths": 0.211, "birefringence_at_589_nm": 0.231, "abbe_number": 13, "onset_of_direct_absorption_at_1_per_μm_eV": 2.78, "onset_above_band_gap_eV": 0.01, "onset_of_direct_absorption_at_10_per_μm_eV": 3.11, "direct_absorption_at_589_nm_per_μm": 0, "efficiency_of_an_ideal_solar_cell_0.5_μm_thick_by_direct_absorption_percent": 5.3}, "structure": {"cell": {"a": 6.293, "b": 7.111, "c": 7.645, "beta": 92.23}, "sites": [["Cu", "2a", 0, 0, 0], ["V", "4e", 0.2517, 0.2173, 0.3206], ["P", "4e", 0.2535, 0.6225, 0.1209], ["O", "4e", 0.0584, 0.741, 0.6234], ["O", "4e", 0.2245, 0.1472, 0.1146], ["O", "4e", 0.2339, 0.0083, 0.7789], ["O", "4e", 0.2483, 0.5126, 0.9502], ["O", "4e", 0.4504, 0.7469, 0.1389]], "relaxed_in": "r²SCAN+U (U = 1 eV on V)", "starting_structure": "a guess, made by putting other elements into another crystal's structure, and relaxing or resizing it with learned potentials"}, "ground_state": {"method": "r²SCAN+U", "program": "dft", "energy_above_hull_meV_per_atom": 0, "magnetic_order": "antiferromagnetic"}, "notes_on_the_results": {"notes": ["Every transition is moved up by 2.25 eV, which makes the least direct gap 2.78 eV, as in HSE06. That is also its band gap, to within 0.02 eV.", "The transition across r²SCAN+U's least direct gap is forbidden or nearly so: its Kane energy 2|p|²/m is under 0.01 eV. No transition at that point up to 3.0 eV higher has a mean Kane energy of 1 eV.", "The polarisations' onsets lie close together: their spread, from where one reaches 1 per μm to where all do, is 0.07 eV.", "Up to 10 eV, the mean ε₂, smoothed by 0.1 eV, has peaks of 0.79 at 2.9 eV, 2.5 at 6.0 eV and 3.5 at 7.3 eV.", "Sunlight (AM1.5G) offers 3.3 mA/cm² above the band gap of 2.77 eV, of which a film 500 nm thick on a mirror, with no reflection at its front, absorbs 2.4. With only the radiative loss of a perfect absorber with that gap, a film's efficiency would be 5.3%. That is as uncertain as the absorption near the edge.", "The shift exceeds the gap that it corrects, so the strength of the absorption near the edge is uncertain. Where that absorption is strong, the index is uncertain too, even at long wavelengths. In a magnet one shift for all transitions is crude, and those within an ion's own shell, which colour many such crystals, are missing.", "The remaining notes are on the crystal's structure and ground state.", "The crystal has moments on Cu, which has no U, and in our tests on such compounds the gap in r²SCAN+U was typically a third of HSE06's."]}, "run_times": {"this_property": ["HSE06 single point with band energies (60 atoms, 12 k-points, bands at 6 k-points, spin-polarised): 77 s on 32 vCPUs (AMD EPYC).", "r²SCAN+U single point with independent-particle optics (60 atoms, 64 k-points, 427 bands, k·p interpolation between the k-points, spin-polarised): 3.9 min on 16 vCPUs (AMD EPYC).", "r²SCAN+U single point with independent-particle optics (60 atoms, 64 k-points, 1 k-point for the optics, 114 empty bands, spin-polarised): 5.0 min on 16 vCPUs (Intel Xeon).", "Together these used 3.0 vCPU-hours."]}}